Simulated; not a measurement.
{"formula": "CrMn2SnN", "space_group": "P4/mmm", "property": "Bader charges", "method": {"name": "r²SCAN, with Bader's analysis of the density", "program": "our DFT code", "known_error": "In our tests on over 100 crystals, our DFT code's and VASP's mean charges of an element differed by 0.01 e in the median, and by about 0.3 e at most, in perchlorates, where our DFT code's match a calculation with all the electrons."}, "notes": ["A Bader charge is not an oxidation state: in a salt it's usually smaller, and in an alloy it also counts how the atoms share the space.", "Our own script averages the atoms' charges, and gives any maximum of the density on a bond between two like atoms of a non-metal or metalloid to those atoms.", "Electrons between the atoms, as in an electride, count as an atom's unless the density has a maximum there.", "The values leave out spin–orbit coupling.", "The remaining notes are on the crystal's structure and ground state.", "r²SCAN can give a metal moments that are too large, or that the real one lacks, and can choose the wrong order.", "r²SCAN's large moments on Mn made several metals' volumes over 5% too large in our tests."], "caution": "The crystal's structure or ground state is in some doubt; see the notes after the results.", "structure": {"cell": {"a": 4.098, "c": 4.136}, "sites": [["Cr", "1a", 0, 0, 0], ["Mn", "2e", 0, 0.5, 0.5], ["Sn", "1c", 0.5, 0.5, 0], ["N", "1b", 0, 0, 0.5]], "relaxed_in": "r²SCAN", "starting_structure": "a calculated one from the Alexandria database"}, "values": {"mean_charges_e": {"Cr": 0.84, "Mn": 0.8, "Sn": -0.76, "N": -1.69}, "mean_basin_volumes_Å3": {"Cr": 11.7, "Mn": 11.6, "Sn": 23.9, "N": 10.6}}, "ground_state": {"method": "r²SCAN", "program": "our DFT code", "energy_above_hull_meV_per_atom": 52, "magnetic_order": "antiferromagnetic"}, "notes_on_the_results": {"notes": ["The remaining notes are on the crystal's structure and ground state.", "In its magnetic order, a distortion shifts atoms by up to 0.07 Å, which is averaged out in the structure that is given."]}, "run_times": {"this_property": ["Our DFT code, r²SCAN single point with Bader charges (10 atoms, 576 k-points, spin-polarised): 95 s on 4 vCPUs (Intel Xeon)."]}}